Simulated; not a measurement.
{"property": "energy of a planar fault", "host": "ZnS", "host_structure": "zinc-blende", "fault": "inclusion of four hexagonally stacked layers on (1 1 1)", "series": ["The inclusion of four hexagonally stacked layers on (1 1 1) in zinc-blende crystals", "Planar faults in zinc-blende ZnS"], "definition": "The energy is the excess over the perfect crystal, for each unit of the fault's area. The energy is the whole inclusion's, with both its faces.", "method": "r²SCAN, with plane waves and PAW, in a periodic cell of 32 atoms with no vacuum, and one fault in its 50 Å. The stacking defines the structure, so none was searched for. The atoms and the cell relaxed along the normal, keeping the threefold symmetry. The plane waves faded out smoothly about a cutoff of 360 eV, with Gaussian smearing of 0.01 eV, and energies are taken to zero width. It was relaxed on 7×7×1 k-points, and its energy is on 12×12×1. The DFT code's search for lower electronic states ran on each final structure, and included magnetic ones. HSE06, PBEsol and LDA repeated it as single points on r²SCAN's structures, at 300, 300 and 300 eV. The structures were scaled by 0.994 for PBEsol and 0.983 for LDA, which brings the pure host to that functional's own volume. HSE06 took the coarser mesh, and its energies add r²SCAN's change from that to the finer one. TASK gave band edges alone. There is no spin–orbit coupling, and no vibration or temperature. Neighbours are listed out to 2.85 Å, or to 1.22 times the nearest one's distance if that is more.", "known_errors": "Against measured intrinsic, I2 and single Shockley faults in 20 semiconductors, the median error was 10% (6 mJ/m²) in r²SCAN, 11% in HSE06, 18% in PBEsol and 29% in LDA. r²SCAN missed by a factor of 1.7 to 4.6 in ZnO, where it was low, and in GaN, InN, BeO, ZnS and ZnSe, where it was high. Other stackings' energies weren't checked. Cells half as long again moved 14 faults' energies by 1.2 mJ/m² (0.5%) on average, and at most by 9 (2.5%).", "fault_energy_mJ_per_m2": {"r2SCAN": 25.4, "HSE06": 11.8, "PBEsol": 26.4, "LDA": 33.7}, "agreement": "The methods agree on the sign. They span 21.9, or 90% of their mean size.", "band_edges": {"about": "These are one-electron levels of the repeated cell, with no exciton. Each shift is from the perfect crystal's edge, aligned by the atoms' potentials midway between faults, and a narrowing over the gap means that the bands overlap. r²SCAN looked for the edges at the crystal's valleys and along lines of the plane's zone, and the other functionals took its best k-points, which are in the cell's first two reciprocal vectors. A share is a level's within 7 Å of a fault's middle, where 31% of the atoms lie. A level that the fault binds weakly or repels depends on the faults' spacing, and on the field that their steps of potential leave between them. A shift away from the gap comes from the repetition, and a lone fault has none. Against 12 measured falls of an exciton's energy at stacking faults, HSE06's narrowing had a median error of 23% (0.03 eV). It was within 15% for six of seven faults in 4H-SiC and 78% too large for the (4,1) fault, and 31 to 52% too small in GaN, ZnO and GaAs. Other boundaries' levels weren't checked. Cells half as long again moved five narrowings by 0.02 eV (14%) on average, and more than doubled 3C-SiC's, which is polar.", "HSE06": {"perfect_gap_eV": 3.376, "narrowing_eV": -0.006, "last_filled_level": {"shift_eV": 0.011, "share_near_a_fault": 0.5, "k_in_the_plane": [0.0, 0.0]}, "first_empty_level": {"shift_eV": 0.017, "share_near_a_fault": 0.23, "k_in_the_plane": [0.0, 0.0]}}, "r2SCAN": {"perfect_gap_eV": 2.709, "narrowing_eV": -0.01, "last_filled_level": {"shift_eV": 0.008, "share_near_a_fault": 0.46, "k_in_the_plane": [0.0, 0.0]}, "first_empty_level": {"shift_eV": 0.018, "share_near_a_fault": 0.23, "k_in_the_plane": [0.0, 0.0]}}, "TASK": {"perfect_gap_eV": 3.892, "narrowing_eV": -0.01, "last_filled_level": {"shift_eV": 0.01, "share_near_a_fault": 0.44, "k_in_the_plane": [0.0, 0.0]}, "first_empty_level": {"shift_eV": 0.021, "share_near_a_fault": 0.19, "k_in_the_plane": [0.0, 0.0]}}, "agreement_on_the_narrowing": "Every method is within 0.01 of zero."}, "rise_in_an_electron's_potential_energy_across_the_fault_towards_the_cation_face_eV": {"r2SCAN": 0.044, "HSE06": 0.059, "PBEsol": 0.033, "LDA": 0.014}, "at_the_fault_r2SCAN": {"energy_for_each_cell_of_the_plane_meV": 19.9, "area_of_that_cell_ang2": 12.58, "on_the_coarser_mesh_mJ_per_m2": 25.3, "expansion_along_the_normal_ang": 0.037, "before_relaxing_mJ_per_m2": 26.2, "layers_by_cubic_or_hexagonal_stacking": "cccccchhhhcccccc", "nearest_inequivalent_atoms": [{"element": "S", "height_ang": -3.51, "stacking": "hexagonal", "neighbours_ang": "4 Zn at 2.337", "bader_charge_e": -0.98}, {"element": "Zn", "height_ang": -2.73, "stacking": "hexagonal", "neighbours_ang": "4 S at 2.336", "bader_charge_e": 0.98}, {"element": "S", "height_ang": -0.39, "stacking": "hexagonal", "neighbours_ang": "4 Zn at 2.336", "bader_charge_e": -0.98}, {"element": "Zn", "height_ang": 0.39, "stacking": "hexagonal", "neighbours_ang": "4 S at 2.336", "bader_charge_e": 0.98}, {"element": "S", "height_ang": 2.73, "stacking": "hexagonal", "neighbours_ang": "4 Zn at 2.336", "bader_charge_e": -0.98}, {"element": "Zn", "height_ang": 3.51, "stacking": "hexagonal", "neighbours_ang": "4 S at 2.337", "bader_charge_e": 0.98}]}, "perfect_crystal_r2SCAN": {"space_group": "F-43m (216)", "unstrained_cell_to_which_the_indices_refer": {"a_ang": 5.39, "b_ang": 5.39, "c_ang": 5.39, "alpha": 90.0, "beta": 90.0, "gamma": 90.0}, "bulk_modulus_at_fixed_shape_and_sites_GPa": 79, "unstrained_gap_eV": 2.71, "atoms": [{"element": "S", "neighbours_ang": "4 Zn at 2.334", "bader_charge_e": -0.97}, {"element": "Zn", "neighbours_ang": "4 S at 2.334", "bader_charge_e": 0.97}]}, "structure_r2SCAN": {"space_group": "P3m1 (156)", "cell_ang": [[3.812, 0.0, 0.0], [1.906, 3.301, 0.0], [0.0, 0.0, 49.83]], "atoms_ang": ["Zn 0.000 0.000 -0.019", "S 0.000 0.000 2.315", "Zn 3.812 2.201 3.093", "S 3.812 2.201 5.427", "Zn 1.906 1.100 6.205", "S 1.906 1.100 8.539", "Zn 0.000 0.000 9.317", "S 0.000 0.000 11.652", "Zn 3.812 2.201 12.429", "S 3.812 2.201 14.764", "Zn 1.906 1.100 15.541", "S 1.906 1.100 17.875", "Zn 0.000 0.000 18.658", "S 0.000 0.000 20.996", "Zn 1.906 1.100 21.780", "S 1.906 1.100 24.117", "Zn 0.000 0.000 24.901", "S 0.000 0.000 27.238", "Zn 1.906 1.100 28.022", "S 1.906 1.100 30.360", "Zn 0.000 0.000 31.139", "S 0.000 0.000 33.473", "Zn 3.812 2.201 34.251", "S 3.812 2.201 36.585", "Zn 1.906 1.100 37.363", "S 1.906 1.100 39.697", "Zn 0.000 0.000 40.475", "S 0.000 0.000 42.809", "Zn 3.812 2.201 43.587", "S 3.812 2.201 45.921", "Zn 1.906 1.100 46.699", "S 1.906 1.100 49.033"]}, "run_times": ["r²SCAN relaxation of the perfect crystal, in the DFT code (2 atoms): 7 s on 8 vCPUs (AMD EPYC).", "r²SCAN relaxation of a fault, with single points of it and of the perfect crystal, in the DFT code (32 atoms): 120 s on 16 vCPUs (AMD EPYC).", "HSE06 single points on r²SCAN's structures, in the DFT code (32 atoms): 380 s on 16 vCPUs (Intel Xeon 6975P-C).", "PBEsol search for the perfect crystal's volume, in the DFT code (2 atoms): 4 s on 8 vCPUs (AMD EPYC).", "PBEsol single points on r²SCAN's structures, in the DFT code (32 atoms): 48 s on 16 vCPUs (AMD EPYC).", "LDA search for the perfect crystal's volume, in the DFT code (2 atoms): 4 s on 8 vCPUs (AMD EPYC).", "LDA single points on r²SCAN's structures, in the DFT code (32 atoms): 53 s on 16 vCPUs (AMD EPYC).", "TASK single points on r²SCAN's structures, in the DFT code (32 atoms): 275 s on 16 vCPUs (AMD EPYC)."]}